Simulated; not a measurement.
{"formula": "Rb2SrPuO6", "space_group": "Fm-3m", "property": "band gap", "method": {"name": "HSE06, without phonons or spin–orbit coupling, but for the values that name the coupling", "program": "dft", "known_error": "In our three tests on gaps that end in an empty f level, HSE06 without spin–orbit coupling lay 0 to 1.1 eV above the measured optical gap."}, "notes": ["HSE06's band edges were sought on its k-mesh, at points where the ground state's bands lie at or near their edges, and where its own levels pointed to a narrower gap. So a place that symmetry doesn't fix is usually taken from those bands, and is only rough.", "The change that spin–orbit coupling makes to the gap is from HSE06 made self-consistent with it.", "Coordinates of k are in the reciprocal axes of the conventional cell.", "The remaining notes are on the crystal's structure and ground state.", "The ground state's two gaps alone don't show whether spin–orbit coupling has inverted the bands."], "values": {"band_gap_eV": 2.53, "gap_type": "direct", "valence_top_at": "near k = (0.4, 0.4, 0)", "conduction_bottom_at": "near k = (0.4, 0.4, 0)", "least_direct_gap_eV": 2.53, "band_gap_with_spin_orbit_eV": 2.13, "gap_type_with_spin_orbit": "indirect, but nearly direct", "least_direct_gap_with_spin_orbit_eV": 2.14}, "structure": {"cell": {"a": 8.861}, "sites": [["Rb", "8c", 0.25, 0.25, 0.25], ["Sr", "4a", 0, 0, 0], ["Pu", "4b", 0.5, 0.5, 0.5], ["O", "24e", 0.2786, 0, 0]], "relaxed_in": "r²SCAN", "starting_structure": "a calculated one from the Alexandria database"}, "ground_state": {"method": "r²SCAN", "program": "dft", "energy_above_hull_meV_per_atom": 48, "band_gap_eV": 0.71, "band_gap_with_spin_orbit_eV": 0.42, "magnetic_order": "none"}, "notes_on_the_results": {"notes": ["The conduction bands are as low at Γ, to within 0.01 eV."]}, "run_times": {"this_property": ["HSE06 single point with band energies (10 atoms, 5×5×5 k-mesh, bands at 4 k-points): 67 s on 16 vCPUs (Intel Xeon).", "HSE06+SOC single point with band energies (10 atoms, 5×5×5 k-mesh, bands at 2 k-points): 1.9 min on 16 vCPUs (AMD EPYC).", "Together these used 47 vCPU-minutes."]}}